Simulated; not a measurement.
{"fragment": "CH3CH2CH2CH3", "formula": "C4H10", "face": "η₂-CuAl(001)", "about": "Part of a network of reactions for the thermal atomic layer deposition of CuAl on itself. The slab was cut from the crystal at rev-vdW-DF2's lattice (a = 12.064, b = 4.085, c = 6.914 Å), and is 11.3 Å thick, with its lowest 70% of atoms held and Al and Cu outermost. That cell is monoclinic, with β = 124.9°. In rev-vdW-DF2 it had the lowest surface energy of 43 endings of 6 low-index faces that aren't polar, each in its smallest cell, at chemical potentials midway between those of the film's equilibria with its two neighbouring solids. In rev-vdW-DF2's tests of this slab with Cl, CO and an adatom, a finer k-mesh than the energies' moved an energy of adsorption by up to 0.02 eV (1.6%), a wider cell (where the site was the same) by 0.01 eV (1.1%), and more held layers by 0.05 eV (3.6%), where the percentages are of those energies' mean size. The film is taken to be this form of the crystal, though it may grow in another, or be amorphous.", "method": "Plane-wave PAW DFT. rev-vdW-DF2 made the structures and vibrations, from starts that learned potentials proposed, and r²SCAN+rVV10, optB88-vdW and RPBE are single points on those structures. optB88-vdW is close kin to rev-vdW-DF2, so their agreement shows little, and RPBE has no dispersion, so it binds large fragments too weakly. A star marks what is adsorbed. Each fragment is alone in its cell on a clean face, where a film that grows is crowded and rough. Energies are electronic, with no zero-point energy unless they say so. The slab is Al60Cu55, with its lowest 80 atoms held, in a cell of 1.23 nm² by 30 Å, with a dipole correction. Its k-mesh is 2×2 shifted for structures and 3×3 shifted for energies, which are extrapolated from a Gaussian smearing of 0.2 eV. Each energy had a search for lower electronic states. rev-vdW-DF2's also tested for a magnet, and the other methods have spin only where it found one. Free molecules and solids were relaxed in rev-vdW-DF2 too, in cells and meshes of their own, and each method has one cutoff for them and the slab. Atoms count as bonded within 1.22 times the sum of their covalent radii plus 0.1 Å, and hollows of different stacking aren't told apart. Wavenumbers are with the slab held still, so by the reduced mass the stretch of a bond to one of its atoms is too low, by up to about half where that atom is much the lighter.", "search": "The learned potential PET-MAD relaxed 112 starts, which were made by docking it at random sites. It then tried 64 changes to the lowest. Another learned potential relaxed 144 more starts. DFT relaxed 5 of the proposed structures.", "known_errors": ["Against 9 binding energies of H, O and small molecules on Ru, Rh and Ir, derived from measurements, the mean absolute error was 0.33 eV (29% of the mean size) in rev-vdW-DF2, 0.49 (43%) in r²SCAN+rVV10, 0.33 (29%) in optB88-vdW and 0.29 (25%) in RPBE. In rev-vdW-DF2, all of them were too strong. RPBE's error is mostly that of NH₃ and two alkanes, which it binds too weakly or not at all. In rev-vdW-DF2, 7 differences between them of over 0.2 eV (0.61 on average) were 25% off, and 100% had the right sign. So rev-vdW-DF2 missed our pass mark (0.2 eV and 25%, with differences under 50% off and 85% right in sign). Trends between faces are barely tested. No measured case had a halogen, a precursor or a large ligand, or was on Mo or a compound.", "A random 75 early fragments were searched again, about three times as hard and from another seed. In rev-vdW-DF2 that found a state over 0.1 eV lower (3% of a mean formation energy) in 6 of them, by at most 0.8 eV. The larger ones among them had had about 50 to 65 starts on PET-MAD, where later ones have 112."], "adsorption_energy_eV": {"reaction": "CH3CH2CH2CH3(g) → CH3CH2CH2CH3*", "rev-vdW-DF2": -0.39, "r²SCAN+rVV10": -0.41, "optB88-vdW": -0.48, "RPBE": 0.19, "range": "0.67 eV, 182% of their mean size (0.09 eV without RPBE)", "signs": "differ, but only by RPBE's"}, "formation_energy_eV": {"reaction": "4 CH4(g) → CH3CH2CH2CH3* + 3 H2(g)", "rev-vdW-DF2": 1.56, "r²SCAN+rVV10": 1.81, "optB88-vdW": 1.48, "RPBE": 2.58, "range": "1.10 eV, 59% of their mean size (0.33 eV without RPBE)", "signs": "agree"}, "desorption": {"about": "Whole, by detailed balance with an ideal gas, assuming that every collision sticks with no barrier, on 15 sites a nm². It may react sooner. The adsorbate's atoms vibrate harmonically on a rigid slab, with imaginary modes and those under 50 cm⁻¹ raised to that, which understates the entropy of what is loosely bound.", "°C": [200, 300, 400], "rev-vdW-DF2_zero_point_change_on_adsorbing_eV": -0.01, "free_energy_of_adsorption_at_10_Pa_eV": {"rev-vdW-DF2": [0.7, 0.92, 1.14], "r²SCAN+rVV10": [0.69, 0.91, 1.12], "optB88-vdW": [0.61, 0.83, 1.05]}, "log10_rate_constant_per_s": {"rev-vdW-DF2": [11.5, 12.1, 12.5], "r²SCAN+rVV10": [11.4, 12.0, 12.4], "optB88-vdW": [10.5, 11.3, 11.8], "range": [1.0, 0.8, 0.7]}, "unbound_at_this_structure_or_too_weakly_bound_for_a_rate_in": ["RPBE"]}, "in_rev-vdW-DF2": {"bonded": "no bond to the slab", "bonds_to_the_slab_Å": "none, and the nearest contact is 2.60 Å", "own_bonds_Å": {"C1–C5": 1.52, "C5–C8": 1.53, "C8–C11": 1.53}, "bader_charge_e": -0.09, "bader_charges_e": {"C1": 0.02, "C5": 0.06, "C8": 0.05, "C11": 0.02}, "work_function_eV": {"clean": 4.09, "with_it": 3.88}, "largest_move_of_a_slab_atom_Å": 0.01, "wavenumbers_cm-1": "29 39 49 56 62 87 145 220 258 259 419 699 775 825 922 949 1001 1048 1134 1155 1233 1270 1277 1338 1356 1357 1405 1425 1432 1433 1443 1449 2806 2875 2890 2898 2928 2939 2968 2972 3000 3003", "poses_and_their_eV_above_it_on_the_structures_mesh": [["no bond to the slab", 0.0], ["no bond to the slab", 0.04]], "structure_Å": "C1 0.00 0.00 3.35; H2 0.06 -1.09 3.18; H3 0.45 0.22 4.33; H4 0.63 0.49 2.58; C5 -1.44 0.50 3.28; H6 -2.06 0.00 4.04; H7 -1.88 0.21 2.30; C8 -1.56 2.02 3.43; H9 -0.94 2.51 2.65; H10 -1.13 2.33 4.40; C11 -3.00 2.51 3.32; H12 -3.63 2.07 4.11; H13 -3.45 2.20 2.36; H14 -3.07 3.60 3.39"}, "run_times": ["a search for a fragment's poses with the learned potential PET-MAD (129 atoms): 888 s on 16 vCPUs (AMD EPYC).", "relaxations with a learned potential, and not DFT (129 atoms): 20 s on one shared H100.", "rev-vdW-DF2 relaxation of a slab, 6 runs (115 to 129 atoms): 109 to 760 s each on 16 vCPUs (AMD EPYC, Intel Xeon).", "rev-vdW-DF2 single point on a slab, with a search for lower electronic states, 3 runs (115 to 129 atoms): 36 to 1,741 s each on 16 vCPUs (AMD EPYC, Intel Xeon).", "r²SCAN+rVV10 single point on a slab, with a search for lower electronic states, 2 runs (115 to 129 atoms): 228 to 384 s each on 16 vCPUs (AMD EPYC, Intel Xeon).", "optB88-vdW single point on a slab, with a search for lower electronic states, 2 runs (115 to 129 atoms): 73 to 135 s each on 16 vCPUs (AMD EPYC, Intel Xeon).", "RPBE single point on a slab, with a search for lower electronic states, 2 runs (115 to 129 atoms): 76 to 85 s each on 16 vCPUs (AMD EPYC, Intel Xeon).", "rev-vdW-DF2 force constants of an adsorbate by finite differences in the DFT code, 3 runs (129 atoms): 692 to 1,605 s each on 16 vCPUs (AMD EPYC, Intel Xeon)."]}